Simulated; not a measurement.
{"series": "RuCl2(CO)3* + B* → RuCl(CO)3* + BCl* on Ru(0001)", "what_changes": "the layer that covers the face", "about": "These values are gathered from the members' own records, and the series may have further members that aren't given here. A pair of members is compared in the methods that have both. The methods disagree on it if two put it in opposite orders, each by more than any stated margin, and it's otherwise too close to tell if one is within that margin. Signs are counted likewise. A percentage is null where the mean size is within the margin. Agreement between methods doesn't show that they're right.", "quantities": [{"quantity": "the top above the reactants, in eV", "methods_and_checks": ["Plane-wave PAW DFT. rev-vdW-DF2 made the structures and vibrations, from starts that learned potentials proposed, and r²SCAN+rVV10, optB88-vdW and RPBE are single points on those structures. optB88-vdW is close kin to rev-vdW-DF2, so their agreement shows little. RPBE has no dispersion, so it binds large fragments too weakly, to the slab and to each other. A star marks what is adsorbed. Energies are electronic, with no zero-point energy unless they say so. PET-MAD ran with D3 dispersion. A covered cell keeps its whole layer, and no barrier to getting through that is counted. Against 15 barriers of small molecules on Ru, Rh, Ir and NiAl, derived from measurements (three are those of functionals that match molecular beams, one of them RPBE), the mean absolute error was 0.41 eV (46% of the mean size) in rev-vdW-DF2, 0.50 (55%) in r²SCAN+rVV10, 0.35 (39%) in optB88-vdW and 0.16 (18%) in RPBE. On average rev-vdW-DF2 put the 7 from the gas 0.56 eV (77%) too low, the 5 splittings on the surface 0.29 eV (31%) too low and the 3 recombinations 0.28 eV (22%) too high. In rev-vdW-DF2, 29 differences between them of over 0.2 eV (0.87 on average) were 58% off, and 86% had the right sign. So rev-vdW-DF2 missed our pass mark (0.2 eV and 25%, with differences under 50% off and 85% right in sign). RPBE met it. Trends between faces are barely tested. No measured case had a halogen, a precursor or a large ligand, or was on Mo or a silicide. That check is of clean faces. Among spectators only two values were checked, water's binding among O on Ru and CO's barrier to burning among O on Rh (with 0.44 of a layer, against the measured 0.5), and the mean absolute error was 0.18 eV (20% of the mean size) in rev-vdW-DF2, 0.33 (37%) in r²SCAN+rVV10, 0.18 (21%) in optB88-vdW and 0.27 (30%) in RPBE. These are too few for a pass."], "members": [{"member": "none", "rev-vdW-DF2": 0.67, "r²SCAN+rVV10": 0.68, "optB88-vdW": 0.74, "RPBE": 0.81}, {"member": "B*, 38 in the cell, or 23.9 a nm²", "note": "Its own record lists doubts. ", "rev-vdW-DF2": 2.1, "r²SCAN+rVV10": 2.13, "optB88-vdW": 2.07, "RPBE": 2.3}], "agreement": {"margin": 0.05, "all methods but RPBE": {"on_each_member's_sign": {"agree": 2, "disagree": 0}, "on_each_pair's_order": {"agree": 1, "disagree": 0}}, "all methods": {"on_each_member's_sign": {"agree": 2, "disagree": 0}, "on_each_pair's_order": {"agree": 1, "disagree": 0}}, "r²SCAN+rVV10 against rev-vdW-DF2": {"on_each_member's_sign": {"agree": 2, "disagree": 0}, "on_each_pair's_order": {"agree": 1, "disagree": 0}, "mean_difference": 0.02, "mean_absolute_difference_as_percent_of_the_mean_size": 1.4, "mean_absolute_difference_in_changes_between_members_as_percent_of_their_mean_size": 1.4}, "optB88-vdW against rev-vdW-DF2": {"on_each_member's_sign": {"agree": 2, "disagree": 0}, "on_each_pair's_order": {"agree": 1, "disagree": 0}, "mean_difference": 0.02, "mean_absolute_difference_as_percent_of_the_mean_size": 3.6, "mean_absolute_difference_in_changes_between_members_as_percent_of_their_mean_size": 7.0}, "RPBE against rev-vdW-DF2": {"on_each_member's_sign": {"agree": 2, "disagree": 0}, "on_each_pair's_order": {"agree": 1, "disagree": 0}, "mean_difference": 0.17, "mean_absolute_difference_as_percent_of_the_mean_size": 12.3, "mean_absolute_difference_in_changes_between_members_as_percent_of_their_mean_size": 4.2}}}]}